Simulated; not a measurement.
{"formula": "ZrTi2Mn9", "space_group": "C2/m", "property": "relaxed structure and formation energy", "method": {"name": "r²SCAN", "program": "dft", "known_error": "On magnetic metals in our tests, it missed measured formation enthalpies by 0.08 eV per atom and volumes by 2% on average. Its competing phases and elements may have used any of our builds. Put on one zero, their energies agreed within 0.13 meV per atom in nine of ten, but about one magnetic run in fifty ended in another state."}, "notes": ["A learned potential took the relaxation's first steps, and DFT finished it. No distortion of lower symmetry was looked for, except any that an order of spins or orbitals brings, so the crystal may be unstable against one.", "In our tests the cohesive energies of 22 transition metals missed by 0.4 eV per atom on average, and a compound carries its elements' errors in proportion.", "The states at the Fermi level are averaged over about 0.1 eV.", "A label such as Mn1 counts that element's sites, in the structure's order.", "r²SCAN can give a metal moments that are too large, or that the real one lacks, and can choose the wrong order.", "r²SCAN's large moments on Mn made several metals' volumes over 5% too large in our tests."], "structure": {"cell": {"a": 8.692, "b": 5.083, "c": 8.568, "beta": 110.73}, "sites": [["Zr", "2a", 0, 0, 0], ["Ti", "4i", 0.1278, 0, 0.4238], ["Mn", "2d", 0, 0.5, 0.5], ["Mn", "4i", 0.3344, 0, 0.0108], ["Mn", "4i", 0.4079, 0, 0.7338], ["Mn", "8j", 0.173, 0.2469, 0.7413]], "relaxed_in": "r²SCAN", "before_relaxation": {"source": "a calculated one from the Alexandria database", "space_group": "R-3m", "cell": {"a": 4.761, "c": 23.462}, "sites": [["Zr", "3a", 0, 0, 0], ["Ti", "6c", 0, 0, 0.143], ["Mn", "3b", 0, 0, 0.5], ["Mn", "6c", 0, 0, 0.3378], ["Mn", "18h", 0.1609, 0.8391, 0.2479]]}}, "values": {"formation_energy_eV_per_atom": -0.042, "energy_above_hull_meV_per_atom": 68, "cohesive_energy_eV_per_atom": 3.72, "band_gap_eV": 0.0, "states_at_fermi_level_per_eV_per_atom": 0.62, "unenhanced_sommerfeld_coefficient_mJ_per_K2_per_mol_of_atoms": 1.47, "density_g_per_cm3": 6.39, "volume_Å3_per_atom": 14.75, "magnetic_order": "antiferromagnetic", "kind_of_order_is_decided_in_this_method": true, "net_moment_μB_per_formula_unit": 0.0, "dimensions_of_bonding": 3, "is_polar": false, "nearest_neighbours_Å": {"Mn–Mn": 2.41, "Ti–Mn": 2.79, "Zr–Mn": 2.88}, "neighbours": {"Zr": "18 Mn at 2.88 to 3.33 Å and 2 Ti at 3.40 Å", "Ti": "12 Mn at 2.79 to 3.07 Å, 3 Ti (1 at 2.95 and 2 at 3.27 Å) and 1 Zr at 3.40 Å", "Mn1": "6 Mn (2 at 2.41 and 4 at 2.45 Å) and 6 Ti (4 at 2.94 and 2 at 3.07 Å) [icosahedron]", "Mn2": "9 Mn at 2.50 to 2.95 Å and 3 Zr (1 at 2.88 and 2 at 2.94 Å)", "Mn3": "7 Mn at 2.41 to 2.67 Å, 3 Ti (2 at 2.84 and 1 at 2.90 Å) and 2 Zr at 3.32 Å [icosahedron]", "Mn4": "7 Mn at 2.42 to 2.62 Å, 3 Ti (1 at 2.79, 1 at 2.89 and 1 at 2.90 Å) and 2 Zr at 3.19 and 3.33 Å [icosahedron]"}, "lowest_mixture_of_other_formulas": [{"formula": "TiMn2", "space_group": "P6_3/mmc", "share_of_atoms": 0.5, "formation_energy_eV_per_atom": -0.134, "structure_is_from": "the Materials Project"}, {"formula": "ZrMn2", "space_group": "P6_3/mmc", "share_of_atoms": 0.25, "formation_energy_eV_per_atom": -0.171, "structure_is_from": "the Materials Project"}, {"formula": "Mn", "share_of_atoms": 0.25}], "energy_above_that_mixture_meV_per_atom": 68}, "notes_on_the_results": {"notes": ["The hull is built from a list of measured and predicted phases of these elements, in the same method. Most of those were relaxed by a learned potential and then loosely by DFT, which in a few left the potential's cell as it was. Where a further search of such a phase's structure and magnetic order ended lower and lowers the hull, that result counts.", "The crystal's relaxation began in space group R-3m with 12 atoms in the primitive cell, and didn't keep that symmetry.", "The formation energy is relative to ω-Zr (lower in r²SCAN than its usual form), ω-Ti (lower in r²SCAN than its usual form) and antiferromagnetic δ-Mn (lower in r²SCAN than its usual form).", "Another structure of this formula, one built by analogy in space group R-3m, lies 2 meV per atom below the crystal, which counts as a tie, and its volume is about 4% larger."]}, "run_times": {"relaxation_and_ground_state": ["The learned potential PET-OMat, first guess at the structure, which DFT may not use (12 atoms): 11 s on 4 vCPUs (AMD EPYC).", "r²SCAN single point, 5 runs (12 atoms, spin-polarised): from 47 s (256 k-points, light settings) to 5.1 min (64 k-points) on 4 vCPUs (AMD EPYC), summing to 8.7 min.", "r²SCAN relaxation, 15 runs (spin-polarised): from 10 s (12 atoms, 242 k-points, 2 steps) to 1.9 min (24 atoms, 128 k-points, 9 steps) on 16 vCPUs (AMD EPYC), summing to 11 min.", "r²SCAN single point, 19 runs (12 atoms, 256 k-points, light settings): from 9 s to 96 s (spin-polarised) on 4 vCPUs (AMD EPYC), summing to 9.7 min.", "r²SCAN single point, 52 runs (spin-polarised): from 12 s (12 atoms, 256 k-points, light settings) to 75 s (24 atoms, 270 k-points) on 16 vCPUs, summing to 22 min.", "r²SCAN single point with band energies (24 atoms, 270 k-points, bands at 180 k-points, spin-polarised): 2.4 min on 16 vCPUs (AMD EPYC).", "Together these used 11 vCPU-hours."]}}